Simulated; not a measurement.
{"subject": "Segregation of S in place of Si to the coincidence interface of C54 TiSi2(001) with bcc Ta(110)", "series": ["Guests in place of Si at the coincidence interface of C54 TiSi2(001) with bcc Ta(110), in which the guest changes", "S in place of Si at the interfaces of TiSi2 (C54), in which the other material or the faces that meet changes"], "method": "Plane-wave PAW r²SCAN, at a cutoff of 360 eV, with no spin–orbit coupling, zero-point energy or entropy. The periodic cell has 168 sites and one guest for every 1.18 nm² of the interface, 8.2 Å from its images. Its size is fixed, and its second interface, whose atoms are held, is 13.0 Å away across the TiSi2. The learned potential PET-MAD proposed forms at the interface from 108 starts. r²SCAN relaxed 6 of those forms, mostly the likeliest to be lowest. The perfect crystal, in a cell of 96 sites, was searched likewise. Throughout, the perfect crystal included, the guest replaces one Si atom. It may prefer another sort of site, which isn't compared here. A guest beside a vacancy wasn't tried, and a large one may lie lower there. Nor was it tried on the sites of the Ta or inside that, where it may lie lower. Relaxations ran to 0.015 eV/Å, looser than the program's default, on 3 k-points with a Gaussian smearing of 0.25 eV. Each energy is a single point on 22 k-points, at a smearing of 0.15 eV, with a search for lower electronic states, extrapolated to no smearing. In those the program solves a few k-points and interpolates to the rest, which isn't its default, and the search's trials take a coarser mesh. The other cells' meshes are about as dense. The other methods are such single points on r²SCAN's lowest structures, scaled to their own volume of TiSi2: PBEsol (330 eV, lengths × 0.996) and RPBE (330 eV, lengths × 1.0114). Neighbours are an element's atoms up to 1.25 times as far as its nearest. A segregation energy is a form's energy less that of the guest's lowest form in the perfect crystal, so a negative one means that the interface binds it. Whether the guest would dissolve or precipitate isn't tested.", "known_errors": "In our tests on 6 cases at interfaces, twice the area moved the lowest segregation energy by 0.04 eV on average (8% of the mean size, and at most 0.11 eV), and the change in the work of separation by 0.07 eV on average (8% of the mean size, and at most 0.18 eV). Harder searches on other potentials found a form over 0.05 eV lower, in the bulk or at the interface, in none of 20 random cases, and on the faces in 4 of 20. None of those tests had a compound wire or SiO2. ", "lab_check": "Too few measurements could be compared to pass or fail our segregation energies at interfaces. Against the only one, a loosely measured enthalpy at Al's interface with Al₂O₃, r²SCAN bound the guest too weakly, by 57% of the measured size.", "clean_interface": {"method": "r²SCAN", "surface_cells_of_wire_and_partner": [6, 15], "angle_between_their_shortest_lattice_vectors_deg": 10.7, "wire_strain_percent": 0, "partner_principal_strains_percent": [1.6, 0.2], "wire_thickness_A": 13.0, "partner_thickness_A": 9.3, "wire_atoms_in_a_full_layer": 18, "wire_atoms_added_at_the_interface": 0, "wires_outer_layers": [{"atoms": 18, "spacing_from_the_partners_first_layer_A": 2.25}], "pairs_across_the_interface": {"Si-Ta": {"shortest_A": 2.52, "within_3.37_A": {"pairs_per_nm2": 28.8, "mean_A": 2.77}}, "Ti-Ta": {"shortest_A": 2.63, "within_3.96_A": {"pairs_per_nm2": 22.9, "mean_A": 3.26}}}, "work_of_separation_J_m2": 3.99, "work_of_adhesion_against_a_perfect_face_J_m2": 3.99, "work_of_parting_one_layer_within_the_wire_J_m2": 2.99, "found_by": "learned potentials' searches over translations and the number of the wire's formula units, with the lowest forms relaxed in r²SCAN. The orientation and termination were chosen, and the interface was kept sharp."}, "in_the_perfect_crystal": [{"form": "in place of Si", "r²SCAN": {"site_without_the_guest": {"neighbours": "5 Si at a mean 2.66 Å and 5 Ti at a mean 2.67 Å", "Voronoi_volume_A3": 13.9}, "guest_to_neighbours_A": {"Ti": [2.47, 2.48, 2.66, 2.66, 2.74], "Si": [2.63, 2.64, 2.71, 2.92, 2.92, 3.22, 3.22, 3.24, 3.25]}, "guest_Voronoi_volume_A3": 14.2, "largest_move_of_the_host_A": 0.13, "guest_Bader_charge_e": -1.15}}], "at_the_interface": [{"form": "in place of Si, 0.8 Å from the plane (the roomiest site)", "such_places_per_nm2": 0.85, "r²SCAN": {"site_without_the_guest": {"neighbours": "3 Ta at a mean 2.74 Å, 4 Ti at a mean 2.79 Å and 6 Si at a mean 3.12 Å", "Voronoi_volume_A3": 16.3}, "guest_off_that_site_A": 0.6, "guest_to_neighbours_A": {"Ti": [2.44, 2.52, 2.56], "Ta": [2.55, 2.56, 2.57], "Si": [3.2, 3.28, 3.38, 3.42, 3.49, 3.5, 3.64, 3.91]}, "guest_Voronoi_volume_A3": 16.5, "largest_move_of_the_host_A": 0.42, "guest_Bader_charge_e": -1.33, "segregation_energy_eV": -0.85}}, {"form": "in place of Si, 0.6 Å from the plane", "such_places_per_nm2": 0.85, "r²SCAN": {"site_without_the_guest": {"neighbours": "3 Si at a mean 2.65 Å, 5 Ti at a mean 2.76 Å and 2 Ta at a mean 2.75 Å", "Voronoi_volume_A3": 15.1}, "guest_off_that_site_A": 0.88, "guest_to_neighbours_A": {"Ti": [2.33, 2.35, 2.5], "Ta": [2.39, 2.43, 2.72], "Si": [2.97, 3.36, 3.44, 3.54, 3.64, 3.65]}, "guest_Voronoi_volume_A3": 14.7, "largest_move_of_the_host_A": 0.72, "guest_Bader_charge_e": -1.44, "segregation_energy_eV": -0.6}}, {"form": "in place of Si, 0.8 Å from the plane", "such_places_per_nm2": 0.85, "r²SCAN": {"site_without_the_guest": {"neighbours": "4 Si at a mean 2.73 Å, 3 Ta at a mean 2.64 Å and 2 Ti at a mean 2.75 Å", "Voronoi_volume_A3": 15.7}, "guest_off_that_site_A": 0.34, "guest_to_neighbours_A": {"Ta": [2.46, 2.48, 2.51], "Ti": [2.5, 2.94], "Si": [2.69, 2.97, 3.18, 3.29]}, "guest_Voronoi_volume_A3": 16.5, "largest_move_of_the_host_A": 0.26, "guest_Bader_charge_e": -1.23, "segregation_energy_eV": -0.57}}, {"form": "in place of Si, 3.2 Å from the plane", "such_places_per_nm2": 0.85, "r²SCAN": {"site_without_the_guest": {"neighbours": "5 Ti at a mean 2.66 Å and 5 Si at a mean 2.73 Å", "Voronoi_volume_A3": 14.5}, "guest_to_neighbours_A": {"Ti": [2.45, 2.48, 2.57, 2.65, 2.65], "Si": [2.58, 2.77, 2.97, 3.06, 3.06, 3.19]}, "guest_Voronoi_volume_A3": 14.8, "largest_move_of_the_host_A": 0.23, "guest_Bader_charge_e": -1.2, "segregation_energy_eV": -0.53}}, {"form": "in place of Si, 1.1 Å from the plane", "such_places_per_nm2": 0.85, "r²SCAN": {"site_without_the_guest": {"neighbours": "4 Si at a mean 2.76 Å, 4 Ti at a mean 2.68 Å and 3 Ta at a mean 2.83 Å", "Voronoi_volume_A3": 14.7}, "guest_to_neighbours_A": {"Ti": [2.52, 2.53, 2.59, 2.61], "Ta": [2.54, 2.61], "Si": [2.81, 2.91, 2.92, 3.1, 3.32, 3.37]}, "guest_Voronoi_volume_A3": 14.8, "largest_move_of_the_host_A": 0.22, "guest_Bader_charge_e": -1.29, "segregation_energy_eV": -0.41}}, {"form": "in place of Si, 1.6 Å from the plane (the tightest site)", "such_places_per_nm2": 0.85, "r²SCAN": {"site_without_the_guest": {"neighbours": "5 Si at a mean 2.56 Å, 4 Ti at a mean 2.69 Å and 1 Ta at a mean 2.52 Å", "Voronoi_volume_A3": 12.9}, "guest_to_neighbours_A": {"Ti": [2.37, 2.48, 2.61, 2.69], "Si": [2.42, 2.72, 2.78, 2.86], "Ta": [2.43]}, "guest_Voronoi_volume_A3": 13.4, "largest_move_of_the_host_A": 0.42, "guest_Bader_charge_e": -1.33, "segregation_energy_eV": -0.25}}], "lowest_form": {"segregation_energy_eV": {"r²SCAN": -0.85, "PBEsol": -0.59, "RPBE": -0.75}, "agreement": "The methods agree on the sign. In r²SCAN, PBEsol and RPBE the interface binds the guest. They span 0.26 eV, or 31% of the largest."}, "cohesion": {"method": "The cell is parted between its two materials by 13 Å of vacuum, with a dipole correction, and relaxed. The change in the work of separation is the guest's energy on the faces less that in its lowest form at the interface (Rice and Wang's measure), so a positive one strengthens it and a negative one embrittles it. This is ideal brittle parting, with no plasticity, and it matters only as far as the guest gathers there. r²SCAN relaxed 7 of the potential's forms on the faces. The two materials stay joined at the cell's second interface.", "lab_check": "This sort missed its lab check, of the sign of a guest's effect on adhesion. With the guest in the lowest form that counted on either face, r²SCAN (in some cases r²SCAN+rVV10) had the right sign in 12 of 13 cases where it lowers a measured adhesion, and in 6 of 11 where it raises one (3 of 11 before we found values on oxides' faces unsound, and stopped counting them). With the guest kept on the wire's face those were 9 of 13 and 9 of 11. Most of the measurements are loose, and a bare face can be far more reactive than a real one.", "with_the_guest_on_the_face_of_the_wire": {"form": "0.7 Å beyond the outermost plane of the face of TiSi2, with one Si site left empty 1.7 Å away", "r²SCAN": {"site_without_the_guest": {"neighbours": "4 Si at a mean 2.70 Å and 3 Ti at a mean 2.60 Å"}, "guest_off_that_site_A": 1.74, "guest_to_neighbours_A": {"Si": [2.15], "Ti": [2.5, 2.56]}, "largest_move_of_the_host_A": 0.28, "guest_Bader_charge_e": -1.3, "change_in_work_function_eV": 0.2, "segregation_energy_eV": -1.75}, "change_in_work_of_separation_eV_per_guest": {"r²SCAN": -0.9, "PBEsol": -0.54, "RPBE": -0.95}, "at_this_coverage": {"r²SCAN": {"J_m2": -0.12, "percent_of_the_clean_work": -3.1}}, "agreement": "The methods agree on the sign. In r²SCAN, PBEsol and RPBE it lowers the work of this parting, which isn't the easiest. They span 0.41 eV, or 43% of the largest."}, "with_the_guest_on_the_face_of_the_other_material": {"form": "1.6 Å beyond the outermost plane of the face of Ta, with one Si site left empty on the other face", "r²SCAN": {"site_without_the_guest": {"neighbours": "3 Si at a mean 2.68 Å and 4 Ti at a mean 2.77 Å"}, "guest_to_neighbours_A": {"Ta": [2.42, 2.42, 2.83, 2.85]}, "largest_move_of_the_host_A": 0.43, "guest_Bader_charge_e": -1.11, "change_in_work_function_eV": 0.02, "segregation_energy_eV": -2.53}, "change_in_work_of_separation_eV_per_guest": {"r²SCAN": -1.68, "PBEsol": -1.11, "RPBE": -1.66}, "at_this_coverage": {"r²SCAN": {"J_m2": -0.23, "percent_of_the_clean_work": -5.7}}, "agreement": "The methods agree on the sign. In r²SCAN, PBEsol and RPBE it lowers the work of separation of the interface. They span 0.57 eV, or 34% of the largest."}, "notes_on_the_results": {"doubts": ["The clean TiSi2 parts more easily within itself, so this isn't where the joint would break, and its own atoms may also gain by staying on the other face."]}}, "structure": {"about": "The lowest form at the interface, relaxed in r²SCAN, in Å, from the guest outwards. The interface is normal to z.", "cell": [[7.115, 4.132, 0.0], [-7.2, 12.397, 0.0], [-0.696, -0.147, 22.299]], "atoms": "S 0.00 0.00 0.00; Ti 1.06 -2.17 -0.39; Ti 1.63 1.88 -0.40; Ta -1.29 -1.25 1.81; Ta -0.08 1.72 1.89; Ti 0.41 -0.30 -2.51; Ta 1.63 -0.64 1.88; Si 3.17 -0.21 -0.41; Si -0.55 3.23 -0.24; Si -1.90 1.14 -2.55; Si -1.59 -3.02 -0.12; Si -3.44 -0.59 0.07; Si 0.40 2.39 -2.53; Ti -3.06 1.92 -0.36; Si -1.97 -1.93 -2.38; Ta -2.95 1.09 2.16; Si 2.83 1.05 -2.49; Si 0.36 -3.05 -2.61; Si 2.69 -1.78 -2.45; Ta 0.08 -3.68 1.93; Ta 2.88 2.20 2.08; Ta -0.70 0.27 4.27; Ti 3.95 -2.62 -0.33; Ta 2.91 -3.11 2.18; Si 0.44 1.02 -4.66; Ta 0.77 -2.16 4.27; Ta 4.44 -0.21 1.93; Si 1.56 4.54 -0.73; Ti -4.16 -0.39 -2.52; Ta -1.54 4.20 1.98; Ta 2.14 0.82 4.32; Si 2.05 -4.45 0.18; Ti -1.99 3.79 -2.47; Ti -1.94 -0.41 -4.58; Si 0.40 -1.76 -4.68; Ta 1.35 4.72 1.78; Ti 2.78 -0.38 -4.60; Ta 0.67 3.27 4.26; Si -0.76 -5.36 -0.12; Ta -2.06 -2.75 4.26; Ta -2.19 2.73 4.32; Si -4.37 2.39 -2.47; Si -3.16 4.60 -0.18; Si -2.00 2.38 -4.64; Ti 5.09 -0.43 -2.37; Ta -3.60 -0.32 4.33; Ti 2.65 -4.47 -2.50; Si 0.38 5.19 -2.65; Ti -0.81 5.79 -0.46; Si -1.89 -3.16 -4.58; Si 2.76 2.36 -4.63; Ta 3.67 -1.59 4.33; Ta -4.34 3.66 1.94; Ti 0.39 3.76 -4.68; Si 2.82 -3.10 -4.66; Si -5.57 2.86 -0.19; Si -4.30 1.03 -4.61; Si 0.32 -5.92 -2.42; Ti 0.43 -4.52 -4.64; Si 5.16 -3.14 -2.52; Ta 1.48 -6.13 2.18; Ta 5.80 -2.66 1.99; Ta 2.20 -4.69 4.32; Si 4.11 -5.31 -0.75; Ta 1.46 -0.62 6.60; Ta -0.64 -5.22 4.30; Ta -1.39 -1.23 6.56; Ta -0.01 1.81 6.58; Si -0.73 -1.06 -6.80; Si 1.58 0.25 -6.75; Ta -5.06 2.12 4.28; Ti 1.53 -6.87 -0.37; Ti -0.77 1.69 -6.80; Si 5.13 -1.77 -4.61; Si -4.36 5.16 -2.49; Ta -0.78 5.74 4.27; Si -1.97 5.10 -4.71; Si -1.97 6.45 -2.68; Ta -2.91 1.21 6.59; Ta 4.29 -5.66 1.76; Si 6.20 -3.98 -0.23; Ti -4.37 3.76 -4.63; Si -3.17 0.28 -6.69; Ti 1.61 -2.46 -6.82; Ta -0.04 7.26 1.98; Ta 0.03 -3.68 6.57; Si 1.65 3.09 -6.73; Ta 2.83 2.34 6.65; Ta -3.60 5.19 4.25; Ta 5.03 -4.16 4.27; Ta 2.93 -3.10 6.55; Si -0.79 -3.85 -6.79; Ta 4.33 -0.11 6.60; Si 4.02 -1.07 -6.73; Ta -1.50 4.25 6.56; Ti 3.99 1.67 -6.72; Si 2.77 -5.90 -4.65; Si 0.34 6.55 -4.68; Si -3.14 3.11 -6.76; Ti -6.75 3.75 -2.46; Si -0.81 4.45 -6.84; Ta 1.37 4.80 6.63; Ti 5.18 -4.49 -4.70; Si 0.47 -7.23 -4.61; Si 1.66 -5.17 -6.81; Ta -4.36 3.65 6.61; Si 3.94 -3.85 -6.82; Ta -0.68 0.36 8.85; Ta 0.73 -7.79 4.33; Si -0.83 0.27 -8.95; Ti 1.60 5.82 -6.73; Ti 1.53 1.70 -8.80; Ta 5.73 -2.62 6.61; Si 1.64 -1.06 -8.94; Ta 1.42 -6.27 6.55; Ta 0.77 -2.15 8.92; Ti -0.76 -2.47 -8.99; Ta 2.20 0.88 9.11; Si -3.11 -1.06 -8.84; Ti -3.06 1.66 -8.79; Ta -2.24 2.69 8.84; Si -0.70 3.10 -8.97; Ti -3.19 5.84 -6.80; Ta -2.01 -2.75 8.90; Ti 6.36 -2.45 -6.78; Ta 0.60 3.40 8.98; Ta -3.52 -0.35 8.98; Si 4.01 0.28 -8.80; Ta 4.31 -5.68 6.56; Ta 3.62 -1.71 8.90; Ta -0.07 7.26 6.58; Si -5.60 4.46 -6.74; Si 1.59 -3.85 -9.02; Ta 2.14 -4.67 8.52; Si -0.78 7.22 -6.83; Si 1.57 4.42 -8.85; Ti 3.99 -2.43 -8.93; Ta -0.66 -5.13 8.97; Si -0.67 -5.21 -8.93; Si -3.17 4.44 -8.94; Ta -0.91 5.80 8.89; Ta -5.13 2.17 9.11; Ti -0.77 5.84 -9.01; Si -5.53 3.10 -8.80; Ta -3.69 5.20 8.92; Ta 4.95 -4.21 8.96; Ti 0.37 -0.54 -11.05; Si 2.78 0.96 -10.70; Si 4.08 -5.18 -9.01; Si -0.18 1.97 11.00; Ti 1.68 -6.60 -8.92; Si -2.74 1.09 11.00; Si 2.12 -1.83 11.13; Si -2.24 -1.78 -11.14; Si -0.26 -3.39 11.02; Si 6.34 -3.81 -8.95; Ta 0.67 -7.64 8.90; Si -4.29 2.40 -10.70; Ti -1.89 3.90 -11.05; Ti 2.80 3.74 -10.94; Ti 5.16 -0.29 -11.02; Si 0.03 4.99 11.14; Ti 2.14 -4.67 11.13; Si 5.16 -2.98 -11.10; Si 0.53 -6.06 -11.09; Si -2.65 6.45 11.01; Si -5.03 4.89 11.14; Ti 0.44 7.77 -11.02"}, "run_times": ["relaxations with the learned potential PET-MAD, which propose the guest's sites, 3 runs (96 to 168 atoms): 54 to 423 s each on 16 vCPUs (Intel Xeon).", "r²SCAN relaxation, 23 runs (96 to 168 atoms): 67 to 3,328 s each on 8 vCPUs (AMD EPYC, Intel Xeon).", "r²SCAN single point, with a search for lower electronic states, in the DFT code, 2 runs (96 atoms): 236 to 284 s each on 8 vCPUs (AMD EPYC, Intel Xeon).", "PBEsol stresses of the perfect crystal, for its lattice, in the DFT code (6 atoms): 76 s on 16 vCPUs (AMD EPYC).", "PBEsol single point, with a search for lower electronic states, in the DFT code, 2 runs (96 atoms): 142 to 220 s each on 8 vCPUs (AMD EPYC, Intel Xeon).", "RPBE stresses of the perfect crystal, for its lattice, in the DFT code (6 atoms): 59 s on 16 vCPUs (AMD EPYC).", "RPBE single point, with a search for lower electronic states, in the DFT code, 2 runs (96 atoms): 121 to 164 s each on 8 vCPUs (AMD EPYC, Intel Xeon).", "r²SCAN single point, with a search for lower electronic states, in the DFT code, 2 runs (168 atoms): 42 to 70 s each on one H200.", "r²SCAN single point, with a search for lower electronic states, in the DFT code, 8 runs (168 atoms): 740 to 6,515 s each on 16 vCPUs (AMD EPYC, AMD EPYC 9755, Intel Xeon).", "PBEsol single point, with a search for lower electronic states, in the DFT code (168 atoms): 232 s on 16 vCPUs (Intel Xeon).", "PBEsol single point, with a search for lower electronic states, in the DFT code, 2 runs (168 atoms): 30 to 33 s each on one H200.", "RPBE single point, with a search for lower electronic states, in the DFT code (168 atoms): 600 s on 16 vCPUs (Intel Xeon).", "RPBE single point, with a search for lower electronic states, in the DFT code, 2 runs (168 atoms): 22 to 27 s each on one H200.", "PBEsol single point, with a search for lower electronic states, in the DFT code, 2 runs (168 atoms): 32 s each on one H100.", "RPBE single point, with a search for lower electronic states, in the DFT code, 2 runs (168 atoms): 34 to 37 s each on one H100."]}